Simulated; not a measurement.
{"formula": "Li2EuGeSe2S2", "space_group": "C2", "property": "Bader charges", "method": {"name": "r²SCAN, with Bader's analysis of the density", "program": "our DFT code", "known_error": "In our tests on over 100 crystals, our DFT code's and VASP's mean charges of an element differed by 0.01 e in the median, and by about 0.3 e at most, in perchlorates, where our DFT code's match a calculation with all the electrons."}, "notes": ["A Bader charge is not an oxidation state: in a salt it's usually smaller, and in an alloy it also counts how the atoms share the space.", "Our own script averages the atoms' charges, and gives any maximum of the density on a bond between two like atoms of a non-metal or metalloid to those atoms.", "The remaining notes are on the crystal's structure and ground state.", "r²SCAN can make the volume of a compound of divalent Eu 5% too small.", "r²SCAN puts europium's filled 4f states too high, so the real gap may be much wider than r²SCAN's.", "r²SCAN can choose the wrong magnetic order, or give one to a crystal that really has none."], "values": {"mean_charges_e": {"Li": 0.89, "Eu": 1.52, "Ge": 1.25, "Se": -1.08, "S": -1.19}, "mean_basin_volumes_Å3": {"Li": 3.9, "Eu": 21.4, "Ge": 13.4, "Se": 35.4, "S": 32.1}}, "structure": {"cell": {"a": 10.272, "b": 6.707, "c": 6.708, "beta": 129.86}, "sites": [["Li", "4c", 0.2496, 0, 0.2658], ["Eu", "2a", 0, 0.4934, 0], ["Ge", "2b", 0, 0.0146, 0.5], ["Se", "4c", 0.1652, 0.8045, 0.8659], ["S", "4c", 0.164, 0.2023, 0.4675]], "relaxed_in": "r²SCAN", "starting_structure": "a calculated one from the Open Quantum Materials Database"}, "ground_state": {"method": "r²SCAN", "program": "our DFT code", "energy_above_hull_meV_per_atom": 5, "magnetic_order": "antiferromagnetic"}, "run_times": {"this_property": ["Our DFT code, r²SCAN single point with Bader charges (16 atoms, 108 k-points, spin-polarised): 69 s on 16 vCPUs (Intel Xeon)."]}}